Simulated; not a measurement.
{"formula": "Au2InGaSe4", "space_group": "I-4", "property": "relaxed structure and formation energy", "method": {"name": "r²SCAN+rVV10", "program": "our DFT code", "known_error": "On compounds with a large volume per atom in our tests, it missed measured formation enthalpies by 0.06 eV per atom and volumes by 1.7% on average. Its competing phases and elements may have used one too. Put on one zero, their energies agreed within 0.13 meV per atom in nine of ten, but about one magnetic run in fifty ended in another state."}, "notes": ["A learned potential took the relaxation's first steps, and DFT finished it. No distortion of lower symmetry was looked for, except any that an order of spins or orbitals brings, so the crystal may be unstable against one.", "The values with spin–orbit coupling rest on a further run, with no atom moved. All the others leave it out. In our tests on six compounds, our DFT code and VASP differed by 0.01 eV per atom on average in the coupling's effect on the formation energy.", "The hull is built from a list of measured and predicted phases of these elements, in the same method. Most of those were relaxed by a learned potential and then loosely by DFT, which in a few left the potential's cell as it was.", "In our tests the cohesive energies of 22 transition metals missed by 0.4 eV per atom on average, and a compound carries its elements' errors in proportion.", "A label such as Au1 counts that element's sites, in the structure's order.", "The formation energy is relative to fcc Au, fcc In, α-Ga and trigonal Se.", "Our list of phases has no other structure of this formula, so none was compared."], "caution": "Some of these results are doubtful; see the notes after them.", "structure": {"cell": {"a": 5.954, "c": 11.577}, "sites": [["Au", "2a", 0, 0, 0], ["Au", "2c", 0, 0.5, 0.25], ["In", "2b", 0, 0, 0.5], ["Ga", "2d", 0, 0.5, 0.75], ["Se", "8g", 0.2359, 0.2607, 0.8687]], "relaxed_in": "r²SCAN+rVV10", "before_relaxation": {"source": "a calculated one from the Alexandria database", "space_group": "I-4", "cell": {"a": 6.048, "c": 11.827}, "sites": [["Au", "2a", 0, 0, 0], ["Au", "2c", 0, 0.5, 0.25], ["In", "2b", 0, 0, 0.5], ["Ga", "2d", 0, 0.5, 0.75], ["Se", "8g", 0.2363, 0.2588, 0.8689]]}}, "values": {"formation_energy_eV_per_atom": -0.342, "energy_above_hull_meV_per_atom": 114, "cohesive_energy_eV_per_atom": 3.36, "band_gap_eV": 0.0, "states_at_fermi_level_per_eV_per_atom": 0.007, "unenhanced_sommerfeld_coefficient_mJ_per_K2_per_mol_of_atoms": 0.016, "density_g_per_cm3": 7.24, "volume_Å3_per_atom": 25.65, "magnetic_order": "none", "formation_energy_with_spin_orbit_eV_per_atom": -0.331, "band_gap_with_spin_orbit_eV": 0.0, "states_at_fermi_level_with_spin_orbit_per_eV_per_atom": 0.007, "dimensions_of_bonding": 3, "is_polar": false, "nearest_neighbours_Å": {"Ga–Se": 2.43, "Au–Se": 2.59, "In–Se": 2.61}, "neighbours": {"Au1": "4 Se at 2.59 Å [AuSe₄ tetrahedron]", "Au2": "4 Se at 2.60 Å [AuSe₄ tetrahedron, angles 106 to 116°]", "In": "4 Se at 2.61 Å [InSe₄ tetrahedron]", "Ga": "4 Se at 2.43 Å [GaSe₄ tetrahedron]", "Se": "1 Ga at 2.43 Å, 2 Au at 2.59 and 2.60 Å and 1 In at 2.61 Å"}, "lowest_mixture_of_other_formulas": [{"formula": "InGaSe3", "space_group": "P6_1", "share_of_atoms": 0.625, "formation_energy_eV_per_atom": -0.694, "structure_is_from": "the Materials Project"}, {"formula": "AuSe", "space_group": "C2/m", "share_of_atoms": 0.25, "formation_energy_eV_per_atom": -0.088, "structure_is_from": "the Materials Project"}, {"formula": "Au", "share_of_atoms": 0.125}], "energy_above_that_mixture_meV_per_atom": 114}, "notes_on_the_results": {"notes": ["The states at the Fermi level are averaged over about 0.1 eV. The mesh of k-points doesn't resolve so few, so they and the Sommerfeld coefficient are only rough.", "Through its 4 Se, each Au shares corners with 4 Au (Au–Se–Au 106°), 4 In and 4 Ga. Through its 4 Se, In shares corners with 8 Au and 4 Ga. Through its 4 Se, Ga shares corners with 8 Au and 4 In.", "No moments survive from a start with parallel spins.", "Any gap is under 0.05 eV, as the valence and conduction bands touch or nearly do. They are at most 0.02 eV apart.", "With spin–orbit coupling any gap is at most 0.01 eV.", "Its bands, in r²SCAN+rVV10, touch or overlap only slightly, and that functional can close a real gap."]}, "run_times": {"relaxation_and_ground_state": ["The learned potential PET-MAD, first guess at the structure, which DFT may not use (8 atoms): 14 s on 4 vCPUs (AMD EPYC).", "Our DFT code, r²SCAN+rVV10 single point, 5 runs (8 atoms): from 11 s (75 k-points, light settings) to 22 s (256 k-points) on 4 vCPUs (AMD EPYC), summing to 81 s.", "Our DFT code, r²SCAN+rVV10 relaxation (8 atoms, 5×5×5 k-mesh, 5 steps): 10 s on 16 vCPUs (AMD EPYC).", "Our DFT code, r²SCAN+rVV10 single point with band energies, 2 runs (8 atoms, 128 k-points): 11 s (bands at 98 k-points) and 35 s (bands at 545 k-points) on 16 vCPUs (AMD EPYC).", "Our DFT code, r²SCAN+rVV10 single point with band energies, 3 runs (8 atoms, 128 k-points): from 12 s (bands at 15 k-points) to 17 s (bands at 27 k-points) on 4 vCPUs (AMD EPYC), summing to 46 s.", "Our DFT code, r²SCAN+rVV10 single point with density of states (8 atoms, 5×5×5 k-mesh, 10×10×10 k-mesh for the density of states): 20 s on 16 vCPUs (AMD EPYC).", "Our DFT code, r²SCAN+rVV10+SOC single point with density of states (8 atoms, 5×5×5 k-mesh, 10×10×10 k-mesh for the density of states): 99 s on 16 vCPUs (AMD EPYC).", "Our DFT code, r²SCAN+rVV10+SOC single point with band energies (8 atoms, 5×5×5 k-mesh, bands at 10 k-points): 19 s on 16 vCPUs (AMD EPYC).", "Together these used 61 vCPU-minutes."]}}